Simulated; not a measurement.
{"formula": "Ba2Ir3O9", "space_group": "I23", "property": "vacancy", "of": {"defect": "Ir vacancy", "charge": 0}, "method": {"name": "r²SCAN supercell, relaxed in a fixed cell", "program": "dft", "known_error": "In 25 pure metals the vacancy's energy was 0.3 eV from the measured one on average and up to 1.1 eV off; no alloy or metallic compound was checked, and of magnetic compounds only two oxides, whose O vacancies were 0.3 and 0.9 eV too high."}, "notes": ["It is in an antiferromagnetic supercell of 56 atoms that repeats every 8.2 Å.", "In the compound the chemical potential of Ir is at most its element's, and wherever it is lower, the vacancy costs less by as much.", "The values leave out spin–orbit coupling.", "The remaining notes are on the crystal's structure and ground state.", "Without a U, r²SCAN can turn an insulating oxide or halide with moments into a metal.", "The magnetic orders were compared without spin–orbit coupling, which is strong on Ir, and can change which is lowest.", "r²SCAN can give a metal moments that are too large, or that the real one lacks, and can choose the wrong order."], "caution": "The crystal's structure or ground state is in some doubt; see the notes after the results.", "values": {"formation_energy_with_its_atom_put_in_its_element_eV": 3.76, "the_same_with_no_atom_moved_eV": 6.47, "element_as": "fcc Ir (space group Fm-3m)", "change_of_net_moment_muB": 4.1}, "structure": {"cell": {"a": 9.455}, "sites": [["Ba", "8c", 0.1893, 0.1893, 0.1893], ["Ir", "12e", 0.3435, 0.5, 0], ["O", "12d", 0.3594, 0, 0], ["O", "24f", 0.0154, 0.3433, 0.7053]], "relaxed_in": "r²SCAN", "starting_structure": "a calculated one from the Materials Project"}, "ground_state": {"method": "r²SCAN", "program": "dft", "energy_above_hull_meV_per_atom": 0, "magnetic_order": "antiferromagnetic"}, "notes_on_the_results": {"notes": ["A magnetic order or a slight distortion makes its Ir atoms unlike, and this is the cheapest that was calculated.", "Relaxing moves the nearest atoms: 6 O by 0.20 Å outwards on average.", "A learned potential (PET-OMat) gave DFT its first guesses. It also pushed the atoms around this vacancy to look for other minima, and the lowest that it reached in that way led DFT to a higher form. Also relaxed: another Ir from its first guess, 0.03 eV higher (its largest move is O's 0.27 Å); a third Ir from the undistorted crystal, 0.04 eV higher (its largest move is O's 0.29 Å); a fourth Ir from its first guess, 0.06 eV higher (its largest move is O's 0.31 Å); a third Ir from its first guess, 0.43 eV higher; a fourth Ir from a pushed guess, 0.45 eV higher; Ir from a pushed guess, 0.50 eV higher; a third Ir from a pushed guess, 0.56 eV higher; another Ir from a pushed guess, 0.84 eV higher. Part of that comparison is only on the relaxation's coarser k-points.", "The remaining notes are on the crystal's structure and ground state.", "In its magnetic order, a distortion shifts atoms by up to 0.02 Å, which is averaged out in the structure that is given.", "Spin–orbit coupling takes the ground state's density of states at the Fermi level from 0.33 to 0.49 per eV per atom.", "Spin–orbit coupling takes the ground state's largest spin moment from 0.42 to 0.13 μB."]}, "run_times": {"this_property": ["The learned potential PET-OMat, relaxations of a supercell with a vacancy (55 atoms, 4 defect positions): 1.9 min on 16 vCPUs (AMD EPYC).", "r²SCAN relaxation in a fixed cell, 11 runs (18 k-points, spin-polarised): from 56 s (56 atoms, 6 steps) to 4.1 min (55 atoms, 9 steps) on 16 vCPUs (AMD EPYC), summing to 22 min.", "r²SCAN single point, 10 runs (spin-polarised): from 35 s (56 atoms, 18 k-points) to 9.8 min (55 atoms, 180 k-points) on 16 vCPUs (AMD EPYC), summing to 35 min.", "Together these used 16 vCPU-hours.", "Its runs, timed or not, include those on the perfect crystal, but not any shared ones behind its element's energy."]}}